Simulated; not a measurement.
{"material": "amorphous Ge₁₃Ga₇Te₈₀", "family": "infrared chalcogenide glasses", "design": {"base": "Te", "second": "Ge", "second_percent": 13, "third": "Ga", "third_percent": 7, "fourth": null, "fourth_percent": 0}, "nominal_atomic_percent": {"Ga": 7.0, "Ge": 13.0, "Te": 80.0}, "method": "One cell of this glass, which learned potentials quenched from the melt and DFT then relaxed. One cell's values scatter about the glass's. The melts were cooled under a load, which was chosen to bring six trial glasses near their measured densities. So fast a quench leaves more disorder than a real glass has, and the composition may really crystallise or unmix. VASP then calculated the cells in r²SCAN+rVV10 at one k-point, without spin. A cell counts as relaxed if no force is over 0.15 eV/Å. A learned potential proposes how the ions follow a strain or a field, and directions in which it slides are pinned. That can leave one cell's modulus a fifth too high. The moduli are Voigt's averages, an upper bound. Neighbours are counted within 0.4 Å of the sum of their covalent radii but not across four-membered rings, and their means are over the atoms. The mean bond length averages each kind of bond's median. The formation energy is from the elements' crystals and molecules, whose runs had their own cutoff and k-meshes, with no correction. The electrons' responses are plain r²SCAN's. The spectrum is of independent electrons on a finer mesh, with the empty bands raised by HSE06's shift. Tauc's line is fitted where α is 100,000 to 400,000 per cm. The index is at 1550 nm, from that spectrum alone. The index leaves out the defects' absorption, below the Tauc gap or under 0.25 eV in r²SCAN. A nearly gapless cell's index can be a fifth from the others'.", "check_against_measurements": {"summary": "Against measurements on chalcogenide films and glasses, this method's mean error, and its root-mean-square error in a change, were: density 3% low and 4% (32 cases, and 1 with no value); Young's modulus 14% low and 20% (32 cases); index 7% high and 11% (18 cases); dielectric constant κ 4% high and 24% (8 cases, and 2 with no value); Tauc gap 22% low and 29% (27 cases). Over amorphous materials of all sorts, they were 1% high and 2% for 50 bond lengths, and 1% high and 13% for 53 coordination numbers. Between like materials the Tauc gap did no better than predicting no change. There were too few cases to judge dielectric constant κ. No formation energy or thermal conductivity was compared.", "properties": {"density": {"bar": "met", "least_change_taken_as_resolved": "10%"}, "Young's modulus": {"bar": "missed, with an error in a change of 20%, against a bar of 13% and 44% for predicting no change", "least_change_taken_as_resolved": "22%"}, "refractive index": {"bar": "missed, with an error in a change of 11%, against a bar of 3.5% and 22% for predicting no change", "least_change_taken_as_resolved": "13%"}, "mean bond length": {"bar": "missed, with an error in a change of 2.7% among films, against a bar of 2% and 22% for predicting no change", "least_change_taken_as_resolved": "4%"}, "mean coordination number": {"bar": "missed, with an error in a change of 13% (15% among films), against a bar of 10% and 69% for predicting no change", "least_change_taken_as_resolved": "17%"}}, "failed": {"Tauc gap, between like materials": "an error in a change of 29%, against a bar of 9% and 24% for predicting no change"}}, "atoms_in_the_cell": {"Ga": 8, "Ge": 13, "Te": 81}, "density_g_per_cm3": 5.462, "youngs_modulus_gpa": 20.344, "mean_coordination": 2.647, "mean_bond_length_angstrom": 2.715, "formation_energy_ev_per_atom": 0.007, "bulk_modulus_gpa": 17.066, "shear_modulus_gpa": 7.817, "failures": [], "structure_from_the_learned_potential": {"cubic_cell_side_angstrom": 15.156, "positions_angstrom": {"Ga": [[13.591, 12.549, 6.424], [13.885, 8.108, 0.847], [12.051, 6.952, 8.596], [9.357, 1.256, 13.207], [1.442, 9.358, 3.092], [2.419, 6.35, 4.796], [2.293, 1.273, 13.268], [1.919, 8.248, 12.041]], "Ge": [[7.889, 3.764, 10.484], [14.259, 12.809, 10.133], [8.328, 8.618, 2.253], [0.481, 15.144, 7.254], [1.434, 5.69, 8.361], [2.141, 2.118, 9.441], [7.968, 7.692, 10.584], [0.015, 9.388, 8.575], [6.068, 6.113, 2.939], [7.741, 7.419, 6.209], [5.875, 1.748, 14.178], [12.045, 14.047, 12.851], [5.242, 9.507, 12.932]], "Te": [[10.498, 1.139, 3.381], [11.698, 10.81, 5.788], [11.471, 7.188, 0.51], [14.942, 14.71, 0.8], [4.058, 11.212, 11.36], [14.587, 13.803, 12.495], [6.588, 1.371, 7.996], [10.45, 8.688, 9.952], [10.308, 5.54, 7.265], [2.267, 8.315, 9.37], [3.098, 0.262, 10.98], [7.145, 1.57, 11.759], [4.898, 10.701, 0.147], [6.329, 0.248, 4.34], [11.48, 5.005, 11.814], [11.244, 7.835, 12.632], [3.986, 13.682, 5.465], [8.304, 9.99, 7.139], [1.412, 11.922, 2.646], [7.167, 6.709, 0.711], [4.184, 7.167, 12.778], [14.57, 1.305, 4.897], [3.626, 5.277, 6.811], [2.633, 8.82, 5.308], [2.692, 8.288, 0.968], [6.201, 8.493, 4.019], [15.058, 6.739, 12.726], [10.735, 12.044, 11.721], [4.092, 11.897, 3.421], [12.092, 2.699, 5.073], [1.806, 10.73, 12.871], [13.604, 5.515, 10.123], [12.646, 13.96, 8.403], [2.499, 4.419, 10.487], [3.683, 3.089, 4.351], [8.848, 14.249, 14.551], [14.119, 8.306, 3.482], [8.348, 13.775, 6.178], [0.128, 5.303, 4.19], [0.676, 6.408, 0.286], [13.88, 7.846, 6.974], [14.841, 3.892, 6.717], [7.797, 9.444, 12.556], [7.137, 2.5, 1.216], [10.336, 7.253, 4.803], [7.124, 13.529, 2.424], [6.073, 7.202, 8.869], [6.193, 4.121, 8.587], [7.601, 10.796, 0.723], [6.907, 13.122, 10.835], [14.076, 10.507, 14.988], [5.393, 14.369, 14.115], [0.808, 11.393, 7.0], [2.506, 14.372, 14.88], [1.564, 13.112, 9.204], [13.858, 13.813, 4.09], [9.348, 3.461, 14.715], [9.595, 4.873, 3.561], [11.535, 14.184, 0.239], [2.968, 1.215, 7.129], [12.009, 2.765, 0.356], [13.618, 10.281, 10.428], [9.18, 1.778, 7.128], [12.488, 4.952, 1.926], [11.504, 1.169, 11.787], [0.122, 2.728, 13.227], [9.427, 13.379, 9.665], [15.136, 2.278, 0.784], [12.56, 10.713, 3.152], [4.486, 1.263, 2.347], [3.573, 5.331, 2.566], [5.713, 10.266, 8.139], [10.291, 3.321, 9.344], [7.655, 11.632, 4.532], [7.065, 4.365, 4.622], [10.862, 13.925, 4.746], [3.844, 3.254, 13.963], [5.576, 13.1, 8.38], [11.381, 10.366, 14.358], [14.731, 1.794, 9.054], [7.996, 5.653, 12.194]]}}, "structure_relaxed_by_dft": {"cubic_cell_side_angstrom": 15.324, "positions_angstrom": {"Ga": [[13.634, 12.776, 6.539], [14.093, 8.315, 0.946], [11.972, 7.026, 8.817], [9.765, 1.41, 13.617], [1.507, 9.462, 3.143], [2.602, 6.479, 4.822], [2.364, 1.119, 13.334], [1.744, 8.063, 12.141]], "Ge": [[8.004, 3.739, 10.608], [14.415, 12.909, 10.147], [8.383, 8.73, 2.026], [0.413, 0.125, 7.332], [1.824, 5.521, 8.355], [2.149, 2.007, 9.575], [7.941, 7.743, 10.822], [15.021, 9.429, 8.576], [6.156, 6.183, 2.795], [7.811, 7.529, 6.1], [6.042, 1.699, 14.076], [12.297, 14.194, 13.019], [5.145, 9.435, 13.022]], "Te": [[10.699, 1.401, 3.45], [11.773, 11.163, 5.664], [11.652, 7.482, 0.601], [0.811, 15.227, 1.548], [3.987, 10.971, 11.241], [14.814, 13.846, 12.507], [7.022, 1.069, 8.265], [10.384, 8.742, 10.18], [10.331, 5.567, 7.391], [1.908, 8.081, 9.344], [3.12, 0.088, 11.027], [7.638, 1.51, 11.979], [4.724, 10.702, 0.026], [6.562, 0.274, 4.24], [11.45, 5.15, 12.019], [11.334, 8.02, 12.853], [3.742, 13.904, 5.611], [8.418, 10.104, 7.033], [1.417, 12.069, 2.876], [7.129, 6.844, 0.514], [4.059, 7.092, 12.89], [14.636, 1.465, 4.974], [3.898, 5.37, 6.78], [2.834, 8.962, 5.302], [2.628, 8.333, 0.955], [6.333, 8.557, 3.888], [15.105, 6.525, 12.946], [10.784, 12.261, 12.015], [4.141, 12.077, 3.544], [12.173, 2.843, 5.29], [1.663, 10.621, 12.731], [13.598, 5.617, 10.348], [12.7, 14.12, 8.572], [2.613, 4.384, 10.56], [3.812, 3.121, 4.156], [9.379, 14.632, 15.144], [14.326, 8.568, 3.599], [8.308, 13.904, 6.081], [0.208, 5.525, 4.452], [0.568, 6.456, 0.413], [13.546, 8.049, 7.017], [15.145, 4.303, 6.972], [7.737, 9.375, 12.887], [7.181, 2.527, 1.012], [10.386, 7.443, 4.946], [6.873, 13.566, 2.393], [6.131, 7.44, 9.035], [6.144, 3.6, 8.827], [7.423, 10.944, 0.647], [6.705, 13.148, 11.372], [14.347, 10.688, 15.186], [5.838, 14.31, 13.896], [0.634, 11.43, 7.042], [2.792, 14.462, 15.023], [1.555, 13.109, 9.182], [13.942, 14.128, 4.198], [9.682, 3.639, 15.049], [9.699, 5.144, 3.484], [12.087, 14.46, 0.275], [2.881, 1.405, 7.161], [12.426, 3.027, 0.527], [13.623, 10.425, 10.501], [9.472, 1.786, 7.202], [12.666, 5.239, 2.108], [11.718, 1.141, 11.94], [15.301, 2.146, 13.485], [9.159, 13.779, 10.299], [0.378, 2.575, 0.839], [12.935, 11.106, 3.119], [4.599, 1.278, 2.233], [3.604, 5.44, 2.51], [5.843, 10.301, 8.249], [10.415, 3.404, 9.459], [7.725, 11.686, 4.524], [7.181, 4.448, 4.482], [10.875, 14.232, 4.674], [3.952, 3.157, 13.766], [5.115, 13.184, 7.916], [11.638, 10.511, 14.615], [14.9, 1.848, 9.275], [7.942, 5.614, 12.333]]}}, "run_times": ["melt and quench on a learned NEP in LAMMPS, and an anneal on PET-MAD-S 1.6, 6 runs (97 to 102 atoms): 641 to 1,038 s each on 4 vCPUs (AMD EPYC, Intel Xeon).", "r²SCAN+rVV10 relaxation in VASP, 6 runs (97 to 102 atoms): 816 to 3,051 s each on 16 vCPUs (AMD EPYC, Intel Xeon).", "r²SCAN response to a field in VASP, with no result, 2 runs: 73 to 87 s each on 16 vCPUs (Intel Xeon).", "r²SCAN+rVV10 elastic constants in VASP, 6 runs (97 to 102 atoms): 795 to 1,434 s each on 16 vCPUs (AMD EPYC, Intel Xeon).", "HSE06 levels in VASP, 4 runs (97 to 102 atoms): 172 to 301 s each on 16 vCPUs (AMD EPYC, Intel Xeon).", "r²SCAN optical spectrum in VASP, 4 runs (97 to 102 atoms): 817 to 1,145 s each on 16 vCPUs (AMD EPYC).", "r²SCAN response to a field in VASP, 2 runs (98 to 102 atoms): 2,132 to 5,319 s each on 16 vCPUs (AMD EPYC, Intel Xeon).", "r²SCAN+rVV10 force constants in VASP, 2 runs (98 to 102 atoms): 618 to 1,164 s each on 16 vCPUs (AMD EPYC, Intel Xeon)."]}